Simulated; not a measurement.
{"material": "amorphous Ga₄₅Sn₃₅Zn₂₀ oxide", "nominal_atomic_percent": {"Ga": 17.48, "O": 61.17, "Sn": 13.59, "Zn": 7.77}, "how_its_cells_were_made": "The learned potential PET-MAD-S 1.6 cooled 6 melts of about 103 atoms (starting temperature 3300 to 3600 K) at 72 to 79 K/ps, with its pressure corrected to DFT's, to 45% of their starting temperature, and then to 300 K in a few ps. VASP, in r²SCAN+rVV10 without spin, then relaxed each glass's atoms and volume at 0 K. Springs kept the hot anions from pairing. So fast a quench leaves more disorder than a real glass has, and the composition may really crystallise or unmix.", "cell": "Number 3 of 6. One cell's values scatter about the glass's.", "atoms_in_the_cell": {"Ga": 18, "O": 63, "Sn": 14, "Zn": 8}, "structure": {"method": "A learned potential's quench, last relaxed in r²SCAN+rVV10 by our DFT code.", "cubic_cell_side_angstrom": 10.775, "positions_angstrom": {"Ga": [[8.72, 6.72, 6.4], [6.4, 7.3, 4.8], [0.37, 8.58, 4.75], [3.65, 0.43, 0.27], [9.03, 10.34, 6.3], [4.11, 4.75, 0.97], [4.42, 10.62, 8.22], [5.29, 9.87, 2.71], [2.43, 8.12, 7.44], [1.65, 2.91, 1.74], [0.34, 1.16, 10.56], [5.45, 2.88, 6.92], [3.21, 8.11, 4.29], [6.25, 3.56, 10.11], [10.27, 8.15, 8.44], [7.06, 5.03, 2.16], [9.26, 6.51, 3.36], [10.3, 4.81, 8.31]], "O": [[3.48, 2.84, 6.9], [8.96, 4.97, 2.09], [8.46, 8.56, 7.09], [7.3, 2.74, 6.75], [5.15, 1.01, 6.96], [4.19, 0.49, 1.97], [9.68, 7.5, 4.98], [8.94, 5.04, 5.67], [2.59, 4.44, 5.08], [7.77, 0.29, 5.07], [9.03, 3.64, 8.95], [9.1, 10.62, 1.65], [4.64, 6.96, 5.02], [6.65, 9.02, 4.25], [4.96, 1.42, 4.48], [3.78, 9.45, 10.26], [0.06, 9.46, 7.23], [9.68, 6.48, 7.95], [2.77, 7.19, 0.56], [7.31, 4.84, 0.16], [9.09, 8.65, 9.77], [5.24, 5.46, 2.27], [10.76, 2.71, 0.9], [0.64, 10.1, 0.16], [1.33, 7.62, 8.85], [6.13, 7.58, 9.32], [2.27, 4.65, 1.29], [1.66, 2.08, 3.35], [6.89, 3.43, 3.27], [5.58, 4.16, 8.42], [6.78, 6.61, 6.6], [3.08, 6.52, 3.25], [5.43, 4.3, 5.58], [1.78, 0.97, 5.63], [2.73, 9.94, 7.73], [1.48, 8.51, 3.24], [2.56, 4.41, 9.07], [0.27, 7.35, 0.74], [8.15, 2.53, 1.14], [7.39, 6.21, 3.7], [3.93, 3.35, 3.17], [10.74, 5.09, 10.09], [5.53, 9.33, 7.37], [5.42, 8.29, 1.87], [2.24, 1.68, 0.44], [9.98, 1.19, 6.89], [6.94, 1.96, 9.62], [9.38, 0.95, 9.85], [5.02, 3.11, 0.7], [6.66, 0.48, 2.28], [9.01, 8.15, 2.49], [4.7, 5.81, 10.31], [4.21, 9.68, 4.3], [6.68, 10.0, 10.38], [3.57, 6.5, 7.52], [4.18, 1.17, 9.46], [10.2, 10.18, 4.68], [1.17, 1.58, 8.9], [0.64, 4.45, 6.9], [1.93, 7.99, 5.7], [7.78, 0.07, 7.72], [9.9, 2.77, 4.34], [0.23, 5.76, 3.46]], "Sn": [[5.49, 6.13, 8.09], [1.04, 0.41, 7.36], [5.88, 10.54, 5.56], [7.76, 0.72, 0.37], [2.6, 4.65, 7.1], [9.28, 4.06, 0.26], [4.3, 5.15, 4.12], [8.46, 1.88, 8.16], [3.08, 2.28, 4.81], [5.46, 2.12, 2.6], [4.75, 7.75, 0.16], [9.86, 8.94, 0.87], [1.46, 6.7, 2.2], [7.28, 9.16, 8.66]], "Zn": [[7.45, 3.97, 5.23], [8.38, 9.92, 3.46], [8.82, 2.75, 2.89], [2.81, 2.56, 9.36], [1.88, 8.74, 10.46], [10.67, 4.43, 4.97], [0.16, 1.2, 4.39], [1.75, 5.84, 10.15]]}}, "density": {"method": "The volume that VASP's r²SCAN+rVV10 gave after the learned potential's quench.", "known_error": "It was 4% from the measured density (root mean square) in 45 oxide glasses and dense films.", "g_per_cm3": 5.9}, "thermal_conductivity": {"method": "Calculated by the harmonic theory of Allen and Feldman, in r²SCAN+rVV10 without spin, by our plane-wave PAW DFT code. That relaxed the cell's atoms again at its volume, to 0.003 eV/Å, and found its force constants by perturbation theory, at 500 eV and Γ. They were interpolated to 4×4×4 wavevectors, with the long-ranged forces of the Born charges. A mode's diffusivity sums its couplings to the others by the heat flux, and we gave that sum's delta function a Gaussian's standard deviation of 1 meV, which is four spacings of the lower half of the modes. The modes have Bose–Einstein statistics, and the structure is frozen at every temperature. Anharmonicity, the long free paths of sound waves, any electrons' heat and a film's interfaces are left out.", "known_error": "It usually reads low, and it failed its check on films. For about 55 bulk oxide glasses at room temperature, it gave a median 0.8 of the measured value, and 0.65 to 1.1 for eight in ten. About a quarter of those were measured as diffusivities, which we multiplied by our own heat capacities. For 19 oxide and nitride films the median was 0.8 too, but that range was 0.5 to 1.6, and it predicted the changes between one laboratory's films no better than assuming none. In–Zn and In–Ga–Zn oxides read 0.45 to 0.75, and no oxide of Hf or Zr could be checked. Other temperatures are nearly unchecked, and the cold values can be much lower still, as Si₃N₄'s was at 100 K.", "at_300_k_w_per_m_k": 0.866, "along_x_y_and_z_at_300_k_w_per_m_k": [0.899, 0.845, 0.853], "by_temperature_w_per_m_k": {"100 K": 0.472, "150 K": 0.629, "200 K": 0.737, "250 K": 0.813, "300 K": 0.866, "400 K": 0.931, "500 K": 0.967, "600 K": 0.988}}, "dielectric_response": {"method": "Perturbation theory in r²SCAN+rVV10 by our DFT code, on a shifted 2×2×2 mesh, with the ions' part from the harmonic modes at Γ. One soft mode can dominate that part in a cell.", "known_error": "These weren't themselves checked against measurements. In 356 oxide cells both constants were a median 2% above those of a method in VASP, whose static constant erred by about 25% against measured oxides. That one was 1.6 to 1.8 times too high for five of nine films with much La or Zr, and only 0.4 to 0.6 of the four highest measured constants, those of Nb₂O₅, SrTa₂O₆, LaLuO₃ and a bismuth borate.", "electronic_dielectric_constant": 4.09, "static_dielectric_constant": 14.3, "mean_born_charges_e": {"Ga": 3.02, "O": -2.03, "Sn": 4.0, "Zn": 2.21}}, "run_times": ["r²SCAN+rVV10 relaxation, perturbation theory with a field and Allen–Feldman sums in our DFT code (103 atoms): 454 s on 16 vCPUs (AMD EPYC)."]}